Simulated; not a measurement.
{"formula": "Ba6NiPd2Au", "space_group": "R3", "property": "electric field gradients and quadrupole couplings", "method": {"name": "r²SCAN", "program": "our DFT code", "known_error": "These runs use's own PAW data, which differ from the ground state's."}, "notes": ["The gradients are for atoms at rest. Vzz is the tensor's principal value of largest size. A coupling is the size of eQVzz/h, for the isotope's tabulated quadrupole moment Q (Stone, IAEA, INDC(NDS)-0833, 2021). A site's number counts its element's sites in the structure's order.", "Spin–orbit coupling is left out, which can move the gradients at and beside Au. In our tests it moved some heavy elements' by next to nothing, and Bi's in Bi₂Se₃ by over half."], "caution": "Some of these results are doubtful; see the notes after them.", "values": {"sites": {"Ba1": {"Vzz_1e21_V_per_m2": 5.75, "asymmetry": 0.78, "isotope": "137Ba", "quadrupole_coupling_size_MHz": 32.8, "highest_NQR_line_MHz": 18.0}, "Ba2": {"Vzz_1e21_V_per_m2": -5.85, "asymmetry": 0.9, "isotope": "137Ba", "quadrupole_coupling_size_MHz": 33.4, "highest_NQR_line_MHz": 18.8}, "Ni": {"Vzz_1e21_V_per_m2": -0.33, "asymmetry": 0.0, "isotope": "61Ni", "quadrupole_coupling_size_MHz": 1.29, "highest_NQR_line_MHz": 0.646}, "Pd1": {"Vzz_1e21_V_per_m2": -0.8, "asymmetry": 0.0, "isotope": "105Pd", "quadrupole_coupling_size_MHz": 12.8, "highest_NQR_line_MHz": 3.83}, "Pd2": {"Vzz_1e21_V_per_m2": -1.88, "asymmetry": 0.0, "isotope": "105Pd", "quadrupole_coupling_size_MHz": 30.0, "highest_NQR_line_MHz": 9.01}, "Au": {"Vzz_1e21_V_per_m2": -5.52, "asymmetry": 0.0, "Vzz_axis": "along c", "isotope": "197Au", "quadrupole_coupling_size_MHz": 73.0, "highest_NQR_line_MHz": 36.5}}}, "structure": {"cell": {"a": 7.892, "c": 22.342}, "sites": [["Ba", "9b", 0.0013, 0.3384, 0], ["Ba", "9b", 0.0091, 0.6903, 0.1711], ["Ni", "3a", 0, 0, 0.254], ["Pd", "3a", 0, 0, 0.0811], ["Pd", "3a", 0, 0, 0.5853], ["Au", "3a", 0, 0, 0.756]], "relaxed_in": "r²SCAN", "starting_structure": "a calculated one from the Alexandria database"}, "ground_state": {"method": "r²SCAN", "program": "our DFT code", "energy_above_hull_meV_per_atom": 95, "magnetic_order": "none"}, "notes_on_the_results": {"notes": ["By Löwdin's projections in our DFT code, Au's d orbitals hold 9.72 electrons, and dxy + dx²−y² − (dxz + dyz)/2 − dz² is 0.00, with z along the axis of Vzz. These counts move charge from anions to cations, so they compare only between sites with like neighbours, and to about 0.03 electron. A positive imbalance makes Vzz more positive, but uneven p orbitals, which aren't counted, often outweigh it.", "The gradient at Pd1 and Pd2 is what is left of large parts that cancel. In our repeats of gradients over 0.3 × 10²¹ V/m² that passed our other checks, our DFT code's and VASP's sizes differed by over a quarter at 3 of 36 sites of Pd.", "The gradient at Au is less sure than the known error says. Those of linear gold(I) were 11 to 38% too small, and those of square-planar gold(III) up to 1.9 mm/s off, most of all where the measured one is near zero.", "The gradient at Ni is less sure than the known error says. In our repeats of gradients over 0.3 × 10²¹ V/m² that passed our other checks, our DFT code's and VASP's sizes differed by over a quarter at 17 of 48 sites of Ni, against 4% of the sites of most other elements.", "At Ba1, Ba2, Ni, Pd1 and Pd2, a coarser mesh of k-points may change the gradient by up to a quarter, or by 0.04 × 10²¹ V/m² where it is small.", "Where the asymmetry is near 1, Vzz's sign and axis say little."]}, "run_times": {"this_property": ["Our DFT code, r²SCAN single point with electric field gradients (10 atoms, 11×11×11 k-mesh): 95 s on 16 vCPUs (Intel Xeon).", "Our DFT code, r²SCAN single point with electric field gradients on a coarser k-mesh as a check (10 atoms, 448 k-points): 2.9 min on 4 vCPUs (Intel Xeon).", "Our DFT code, r²SCAN single point (10 atoms, 245 k-points): 18 s on 16 vCPUs (AMD EPYC).", "Together these used 42 vCPU-minutes."]}}